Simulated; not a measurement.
{"formula": "Pr2ZnPdO6", "space_group": "P2_1/c", "property": "refractive index and optical absorption", "method": {"name": "r²SCAN by independent particles, moved to HSE06's gap, without excitons, local fields, phonons or spin–orbit coupling", "program": "our DFT code", "known_error": "We have no test with 4f electrons held in the core, and in our tests on 54 other crystals with direct gaps over 1.2 eV, it missed the refractive index measured below the gap by 3% on average."}, "notes": ["The 4f electrons of Pr are held in the core, so every transition from or to them is missing, and the real crystal can absorb light below these onsets.", "If this gap lies between the filled and the empty d levels of Pd, excitations within that shell can absorb light far below it.", "The onsets share the error of HSE06's gap. We have no test on such crystals, and in our tests on nine compounds of Pd, Pt or Ir without moments, none an oxide, fluoride or chloride, HSE06 missed the measured gap by 0.3 eV on average, either way.", "Coordinates of k are in the reciprocal axes of the conventional cell.", "The remaining notes are on the crystal's structure and ground state.", "Pr is calculated as trivalent, with its 4f electrons held in the core, so their moment and levels are left out. Its PAW file is pslibrary's, regenerated with an added f projector that was set by agreement with VASP.", "Pr's filled 4f level can really lie above the anions' bands, and narrow the gap greatly.", "The gap of an oxide of Zn, Cd, In or tetravalent Sn in r²SCAN is often half the real one."], "values": {"refractive_index_at_long_wavelengths": 2.45, "electronic_permittivity": 5.99, "refractive_index_at_589_nm": 2.61, "refractive_index_at_589_nm_by_polarisation": {"at 59° from c": 2.58, "at 23° from a": 2.62, "along b": 2.63}, "birefringence_at_long_wavelengths": 0.035, "birefringence_at_589_nm": 0.042, "abbe_number": 11, "onset_of_direct_absorption_at_1_per_μm_eV": 3.28, "onset_above_band_gap_eV": 0.32, "onset_of_direct_absorption_at_10_per_μm_eV": 3.58, "direct_absorption_at_589_nm_per_μm": 0, "efficiency_of_an_ideal_solar_cell_0.5_μm_thick_by_direct_absorption_percent": 2.6}, "structure": {"cell": {"a": 5.512, "b": 5.7, "c": 9.584, "beta": 125.06}, "sites": [["Pr", "4e", 0.2637, 0.0581, 0.7496], ["Zn", "2a", 0, 0, 0], ["Pd", "2d", 0.5, 0, 0.5], ["O", "4e", 0.1632, 0.0226, 0.2525], ["O", "4e", 0.2543, 0.702, 0.047], ["O", "4e", 0.349, 0.2097, 0.048]], "relaxed_in": "r²SCAN", "starting_structure": "a calculated one from the Alexandria database"}, "ground_state": {"method": "r²SCAN", "program": "our DFT code", "energy_above_hull_meV_per_atom": 0, "magnetic_order_without_4f_moments": "none"}, "notes_on_the_results": {"notes": ["Every transition is moved up by 1.23 eV, which makes the least direct gap 2.96 eV, as in HSE06. That is also its band gap.", "The transition across r²SCAN's least direct gap, at the zone-boundary point k = (0.5, 0.5, −0.5), is forbidden or nearly so: its Kane energy 2|p|²/m is under 0.01 eV. The first transition at that point whose mean Kane energy is 1 eV or more lies 1.34 eV higher.", "Direct absorption that is under 1 per μm, but can still matter in a thick piece, begins at the least direct gap of 2.96 eV.", "The polarisations' onsets lie close together: their spread, from where one reaches 1 per μm to where all do, is 0.06 eV.", "Up to 10 eV, the mean ε₂, smoothed by 0.1 eV, has a peak of 13 at 4.2 eV.", "Sunlight (AM1.5G) offers 2.1 mA/cm² above the band gap of 2.96 eV, of which a film 500 nm thick on a mirror, with no reflection at its front, absorbs 1.1. With only the radiative loss of a perfect absorber with that gap, a film's efficiency would be 2.6%."]}, "run_times": {"this_property": ["Our DFT code, HSE06 single point (20 atoms, 32 k-points): 52 s on 16 vCPUs (Intel Xeon).", "Our DFT code, r²SCAN single point with independent-particle optics, 2 runs (20 atoms, 72 k-points): 57 s (1 k-point for the optics, 58 empty bands) and 13 min (86 empty bands, k·p interpolation between the k-points) on 4 vCPUs (Intel Xeon).", "Together these used 71 vCPU-minutes."]}}